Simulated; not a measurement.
{"material": "Hf0.5Zr0.5O2 with Ti on 6.25% of the cation sites, stress-free", "wanted": "its permittivity, stiffness and piezoelectric constants", "series": ["Hf0.5Zr0.5O2 with 2 X on cation sites, in a cell of 32 formula units, stress-free: the element X changes", "Hf0.5Zr0.5O2 with n Ti on cation sites, in a cell of 32 formula units, stress-free: the number n changes", "Fluorite oxides with 2 Ti on cation sites, in a cell of 32 formula units, stress-free: the host changes"], "method": "Plane-wave PAW DFT in our DFT code, at 0 K, in a neutral periodic cell of 32 formula units, Hf15Zr15Ti2O64, with a smooth cutoff centred at 570 eV (510 in HSE06). Structures were searched with the learned potential PET-MAD, and relaxed on the forces of r²SCAN+rVV10. The cations are in one fixed quasi-random arrangement. The search for the tetragonal phase leans against forms in which Hf and Zr lose their eighth bond, so such a form can lie lower. The cell's edges are relaxed and its angles held, but for the monoclinic one. Values in r²SCAN, PBEsol, LDA and HSE06 are each relaxed again in that functional, on its own lattice. Gaps are between the last filled and the first empty level on four k-points that include Γ, after a search for lower electronic states. Optical permittivities and Born charges are by perturbation theory, on k-points that our DFT code refines. The ions' harmonic response, the stiffness and the Berry phases are by finite differences on the k-point (¼, ¼, ¼), and in HSE06 on those four points.", "definitions": "Permittivities are relative and at fixed strain, stiffnesses are at fixed field, and piezoelectric constants are the proper ones. All are those of one domain, with no part from moving walls, hopping defects or a change of phase. Axes 1, 2 and 3 are x, y and z, which lie along or near each cell's a, b and c. In the polar phase a is the long axis, and c points along the polarisation as counted from the fluorite structure. The tetragonal phase has a cell like the fluorite's, and its fourfold axis is that of its largest shift, which is usually a. d33f is along c, with the plane across it clamped. A mean is a third of the trace. The effective polar frequency is that at which one vibration with all the Born charges' strength would give the ions' part of the permittivity. The shifts are means along axis 3, for a field or a strain along it, and linearity is tested only there. Coordinations are Hoppe's effective ones.", "known_errors": ["Mean errors of r²SCAN+rVV10 against measurements at room temperature, with marks that were set beforehand: monoclinic and polar fluorites' static permittivity, 17% on 4 values (mark 25%); bulk yttria-stabilised zirconia's static permittivity, 21% on 4 values (mark 20%) and 44% on 1 change with doping, which misses; doped tetragonal and cubic films' static permittivity, 41% on 6 values (mark 25%), which misses; yttria-stabilised zirconia's optical permittivity, 9% on 1 value (mark 10%).", "For HfO2 and its alloys alone, the sizes were off by these amounts: static permittivity −31 to +145% (8 values).", "For ZrO2 and its alloys alone, the sizes were off by these amounts: static permittivity −11 to +27% (6 values); optical permittivity +9% (1 value).", "Laboratories differ by up to about half on these permittivities. Stiffnesses, piezoelectric constants, strained films and uncompensated vacancies weren't checked against measurements.", "Against denser k-meshes, in one or two doped cells, the semilocal permittivities, stiffnesses and e33 moved by 0.2% at most, and the shears' e by under 2%, but the one k-point splits tetragonal HfO2's two equal principal values by up to 6%.", "In 16 polar cells VASP, along our DFT code's patterns of shifts, differed on average by 2.9% in the ions' part of ε33, 3.7% in e33 and 0.6% in C33.", "In 3 doped hafnias, the standard deviation between two or three quasi-random arrangements was 0 to 2% in the monoclinic phase's mean static permittivity, 1 to 5% in the polar one's, 18 to 39% in the tetragonal one's and 7 to 43% in e33.", "In 5 doped zirconias, the standard deviation between two or three quasi-random arrangements was 0 to 1% in the monoclinic phase's mean static permittivity, 1 to 10% in the polar one's, 2 to 7% in the tetragonal one's and 3 to 32% in e33."], "doubts": ["Some of these results are doubtful; see the notes after them."], "phases": {"polar orthorhombic (Pca2₁)": {"mean_static_permittivity": {"r²SCAN+rVV10": 25.2, "r²SCAN": 26.3, "PBEsol": 26.6, "LDA": 24.6, "HSE06": 25.0}, "static_permittivity_11_22_33": {"r²SCAN+rVV10": [21.7, 27.4, 26.5], "r²SCAN": [22.2, 28.6, 28.1], "PBEsol": [23.2, 29.6, 27.2], "LDA": [21.7, 27.4, 24.7], "HSE06": [21.3, 26.8, 26.9]}, "mean_optical_permittivity": {"r²SCAN+rVV10": 5.02, "r²SCAN": 4.99, "PBEsol": 5.47, "LDA": 5.48, "HSE06": 4.63}, "e33_C_per_m2": {"r²SCAN+rVV10": -1.8, "r²SCAN": -1.84, "PBEsol": -1.67, "LDA": -1.69, "HSE06": -1.71}, "e31_C_per_m2": {"r²SCAN+rVV10": -2.44, "r²SCAN": -3.09, "PBEsol": -2.27, "LDA": -1.61, "HSE06": -2.96}, "e32_C_per_m2": {"r²SCAN+rVV10": -2.06, "r²SCAN": -2.24, "PBEsol": -1.94, "LDA": -1.71, "HSE06": -2.03}, "e15_C_per_m2": {"r²SCAN+rVV10": -0.43, "r²SCAN": -0.56, "PBEsol": -0.42, "LDA": -0.28, "HSE06": -0.55}, "e24_C_per_m2": {"r²SCAN+rVV10": 0.68, "r²SCAN": 0.61, "PBEsol": 0.73, "LDA": 0.8, "HSE06": 0.53}, "d33_pm_per_V": {"r²SCAN+rVV10": -2.6, "r²SCAN": -2.4, "PBEsol": -2.4, "LDA": -2.9, "HSE06": -2.2}, "d31_pm_per_V": {"r²SCAN+rVV10": -5.3, "r²SCAN": -9.1, "PBEsol": -5.0, "LDA": -2.2, "HSE06": -9.2}, "d32_pm_per_V": {"r²SCAN+rVV10": -2.7, "r²SCAN": -2.7, "PBEsol": -2.7, "LDA": -2.4, "HSE06": -2.2}, "d15_pm_per_V": {"r²SCAN+rVV10": -5.1, "r²SCAN": -7.7, "PBEsol": -5.3, "LDA": -3.0, "HSE06": -7.9}, "d24_pm_per_V": {"r²SCAN+rVV10": 7.5, "r²SCAN": 6.7, "PBEsol": 8.7, "LDA": 9.0, "HSE06": 5.8}, "d33f_pm_per_V": {"r²SCAN+rVV10": -4.72, "r²SCAN": -4.92, "PBEsol": -4.56, "LDA": -4.41, "HSE06": -4.46}, "C11_C22_C33_GPa": {"r²SCAN+rVV10": [348, 391, 381], "r²SCAN": [295, 381, 377], "PBEsol": [340, 376, 367], "LDA": [399, 401, 384], "HSE06": [289, 392, 387]}, "C23_C13_C12_GPa": {"r²SCAN+rVV10": [120, 92, 128], "r²SCAN": [113, 70, 103], "PBEsol": [119, 95, 129], "LDA": [132, 121, 159], "HSE06": [117, 68, 102]}, "C44_C55_C66_GPa": {"r²SCAN+rVV10": [90, 86, 129], "r²SCAN": [87, 74, 121], "PBEsol": [83, 80, 123], "LDA": [89, 93, 135], "HSE06": [89, 71, 119]}, "Hill_bulk_and_shear_moduli_GPa": {"r²SCAN+rVV10": [200, 111], "r²SCAN": [178, 104], "PBEsol": [196, 104], "LDA": [223, 113], "HSE06": [179, 104]}, "gap_eV": {"r²SCAN+rVV10": 3.4, "r²SCAN": 3.4, "PBEsol": 3.02, "LDA": 3.04, "HSE06": 4.78}, "lattice_constants_A": {"r²SCAN+rVV10": [5.243, 5.019, 5.049], "r²SCAN": [5.265, 5.031, 5.066], "PBEsol": [5.234, 5.014, 5.042], "LDA": [5.185, 4.976, 4.999], "HSE06": [5.261, 5.025, 5.06]}, "what_explains_them_in_r²SCAN+rVV10": {"volume_per_cation_site_A3": 33.21, "density_g_per_cm3": 8.07, "by_element": {"Ti": {"coordination": 5.9, "bond_A": 2.015, "bader_charge_e": 2.36, "mean_born_charge_e": 5.23, "shift_against_O_pm_per_MV_per_cm": 1.23, "shift_against_O_pm_per_percent_of_strain": -2.01}, "Hf": {"coordination": 6.8, "bond_A": 2.13, "bader_charge_e": 2.73, "mean_born_charge_e": 5.27, "shift_against_O_pm_per_MV_per_cm": 0.8, "shift_against_O_pm_per_percent_of_strain": -1.16}, "Zr": {"coordination": 6.7, "bond_A": 2.143, "bader_charge_e": 2.69, "mean_born_charge_e": 5.35, "shift_against_O_pm_per_MV_per_cm": 0.86, "shift_against_O_pm_per_percent_of_strain": -1.21}, "O": {"coordination": 3.4, "bond_A": 2.126, "bader_charge_e": -1.34, "mean_born_charge_e": -2.65}}, "largest_shear_stress_that_the_held_shape_leaves_GPa": 0.2, "anions'_mean_polar_shift_A": 0.283, "effective_polar_frequency_per_cm": 298, "ions'_part_of_the_permittivity_33": {"linear": 21.5, "between fields of ±1 MV/cm": 21.5}, "with_the_ions_clamped": {"e33_C_per_m2": 0.65, "C33_GPa": 440}, "ions'_part_of_e33_C_per_m2": {"linear": -2.45, "between strains of ±0.5%": -2.45}}, "second_code": {"method": "VASP 6.6.1, in r²SCAN+rVV10 at 600 eV on a shifted 2×2×2 k-mesh, from its own forces, stresses and Berry phases at our DFT code's structure, with the ions free only along our DFT code's patterns of shifts", "ions'_part_of_the_permittivity_33": {"our DFT code": 21.54, "VASP": 21.07}, "e33_C_per_m2": {"our DFT code": -1.8, "VASP": -1.8}, "C33_GPa": {"our DFT code": 381, "VASP": 383}}}, "tetragonal (P4₂/nmc)": {"mean_static_permittivity": {"r²SCAN+rVV10": 65.1, "r²SCAN": 39.8, "PBEsol": 60.9, "LDA": 50.1, "HSE06": 47.1}, "static_permittivity's_principal_values": {"r²SCAN+rVV10": [18.4, 74.7, 102.1], "r²SCAN": [17.9, 47.0, 54.7], "PBEsol": [19.9, 76.7, 86.2], "LDA": [20.2, 62.4, 67.6], "HSE06": [18.4, 57.7, 65.2]}, "mean_optical_permittivity": {"r²SCAN+rVV10": 4.99, "r²SCAN": 4.92, "PBEsol": 5.44, "LDA": 5.5, "HSE06": 4.62}, "gap_eV": {"r²SCAN+rVV10": 3.84, "r²SCAN": 3.78, "PBEsol": 3.42, "LDA": 3.36, "HSE06": 5.24}, "lattice_constants_A": {"r²SCAN+rVV10": [5.2, 5.057, 5.056], "r²SCAN": [5.248, 5.074, 5.084], "PBEsol": [5.186, 5.052, 5.05], "LDA": [5.105, 5.006, 5.01], "HSE06": [5.215, 5.065, 5.063]}, "share_of_Hf_and_Zr_with_eight_bonds_of_those_that_vacancies_allow": {"r²SCAN+rVV10": 0.9, "r²SCAN": 0.5, "PBEsol": 0.9, "LDA": 1.0, "HSE06": 0.63}, "no_value": {"r²SCAN+rVV10": "It's unstable against some strain, so nothing that rests on its stiffness is given."}, "what_explains_them_in_r²SCAN+rVV10": {"volume_per_cation_site_A3": 33.24, "density_g_per_cm3": 8.063, "by_element": {"Ti": {"coordination": 4.3, "bond_A": 1.893, "bader_charge_e": 2.33, "mean_born_charge_e": 5.1, "shift_against_O_pm_per_MV_per_cm": 1.96}, "Hf": {"coordination": 6.4, "bond_A": 2.126, "bader_charge_e": 2.74, "mean_born_charge_e": 5.33, "shift_against_O_pm_per_MV_per_cm": 3.74}, "Zr": {"coordination": 6.6, "bond_A": 2.148, "bader_charge_e": 2.7, "mean_born_charge_e": 5.4, "shift_against_O_pm_per_MV_per_cm": 3.01}, "O": {"coordination": 3.1, "bond_A": 2.118, "bader_charge_e": -1.35, "mean_born_charge_e": -2.68}}, "largest_shear_stress_that_the_held_shape_leaves_GPa": 0.9, "anions'_mean_tetragonal_shift_along_a_b_c_A": [0.29, 0.0, 0.04], "effective_polar_frequency_per_cm": 173, "ions'_part_of_the_permittivity_33": {"linear": 76.7, "between fields of ±1 MV/cm": 79.1}}}, "monoclinic (P2₁/c)": {"mean_static_permittivity": {"r²SCAN+rVV10": 19.7, "r²SCAN": 20.1, "PBEsol": 20.6, "LDA": 19.5, "HSE06": 19.6}, "static_permittivity's_principal_values": {"r²SCAN+rVV10": [15.7, 20.7, 22.7], "r²SCAN": [16.2, 20.9, 23.3], "PBEsol": [16.5, 21.4, 23.8], "LDA": [15.6, 20.4, 22.6], "HSE06": [16.0, 20.1, 22.6]}, "mean_optical_permittivity": {"r²SCAN+rVV10": 4.85, "r²SCAN": 4.81, "PBEsol": 5.26, "LDA": 5.28, "HSE06": 4.47}, "Hill_bulk_and_shear_moduli_GPa": {"r²SCAN+rVV10": [178, 96]}, "gap_eV": {"r²SCAN+rVV10": 3.39, "r²SCAN": 3.37, "PBEsol": 2.99, "LDA": 3.01, "HSE06": 4.72}, "lattice_constants_A": {"r²SCAN+rVV10": [5.266, 5.091, 5.188], "r²SCAN": [5.303, 5.115, 5.183], "PBEsol": [5.272, 5.093, 5.176], "LDA": [5.215, 5.048, 5.143], "HSE06": [5.304, 5.119, 5.165]}, "what_explains_them_in_r²SCAN+rVV10": {"angles_deg": [90.0, 90.0, 99.2], "volume_per_cation_site_A3": 34.32, "density_g_per_cm3": 7.81, "by_element": {"Ti": {"coordination": 5.8, "bond_A": 2.011, "bader_charge_e": 2.35, "mean_born_charge_e": 5.13, "shift_against_O_pm_per_MV_per_cm": 0.84}, "Hf": {"coordination": 6.8, "bond_A": 2.127, "bader_charge_e": 2.72, "mean_born_charge_e": 5.21, "shift_against_O_pm_per_MV_per_cm": 0.52}, "Zr": {"coordination": 6.7, "bond_A": 2.137, "bader_charge_e": 2.68, "mean_born_charge_e": 5.28, "shift_against_O_pm_per_MV_per_cm": 0.55}, "O": {"coordination": 3.4, "bond_A": 2.124, "bader_charge_e": -1.34, "mean_born_charge_e": -2.62}}, "effective_polar_frequency_per_cm": 341, "ions'_part_of_the_permittivity_33": {"linear": 15.7, "between fields of ±1 MV/cm": 15.7}}}}, "changes": {"from": "Hf0.5Zr0.5O2, stress-free", "the polar phase's mean static permittivity": {"r²SCAN+rVV10": 2.3, "r²SCAN": 2.7, "PBEsol": 2.4, "LDA": 1.9, "HSE06": 2.3, "methods_agree_on_the_sign": "yes"}, "the polar phase's e33, in C/m²": {"r²SCAN+rVV10": -0.28, "r²SCAN": -0.47, "PBEsol": -0.23, "LDA": -0.08, "HSE06": -0.36, "methods_agree_on_the_sign": "yes"}, "the polar phase's d33 with its plane clamped, in pm/V": {"r²SCAN+rVV10": -0.84, "r²SCAN": -1.44, "PBEsol": -0.74, "LDA": -0.25, "HSE06": -1.14, "methods_agree_on_the_sign": "yes"}, "the tetragonal phase's mean static permittivity": {"r²SCAN+rVV10": 4.9, "r²SCAN": -37.5, "PBEsol": -2.5, "LDA": 3.9, "HSE06": -15.8, "methods_agree_on_the_sign": "no"}, "the monoclinic phase's mean static permittivity": {"r²SCAN+rVV10": 1.2, "r²SCAN": 1.3, "PBEsol": 1.2, "LDA": 1.0, "HSE06": 1.5, "methods_agree_on_the_sign": "yes"}}, "r²SCAN+rVV10_structure_of_the_polar_phase": {"cell_A": [[10.486, 0.0, 0.0], [0.0, 10.037, 0.0], [0.0, 0.0, 10.098]], "fractional_positions": {"Ti": "0.9798 0.9966 0.9982; 0.7697 0.4961 0.7462", "Hf": "0.9835 0.9903 0.5003; 0.0170 0.7608 0.2491; 0.9842 0.4918 0.5011; 0.0132 0.2582 0.7485; 0.7344 0.7576 0.4998; 0.7354 0.2618 0.5044; 0.5149 0.7549 0.7470; 0.5167 0.7573 0.2499; 0.4839 0.4898 0.0006; 0.4843 0.4916 0.5008; 0.5171 0.2612 0.7512; 0.2665 0.9888 0.2501; 0.2323 0.7604 0.0021; 0.2334 0.7587 0.5007; 0.2343 0.2547 0.9974", "Zr": "0.0141 0.7606 0.7529; 0.9830 0.4907 0.9973; 0.0156 0.2565 0.2507; 0.7660 0.9906 0.7512; 0.7674 0.9923 0.2477; 0.7370 0.7567 0.9996; 0.7667 0.4910 0.2519; 0.7339 0.2603 0.9978; 0.4855 0.9897 0.9991; 0.4856 0.9912 0.5008; 0.5166 0.2581 0.2520; 0.2644 0.9914 0.7524; 0.2644 0.4920 0.7505; 0.2650 0.4910 0.2487; 0.2346 0.2575 0.5003", "O": "0.8656 0.8548 0.8735; 0.8829 0.8544 0.6225; 0.8669 0.8536 0.3727; 0.8911 0.8603 0.1193; 0.9297 0.5874 0.8149; 0.8146 0.5874 0.5745; 0.9343 0.5908 0.3223; 0.8177 0.5900 0.0720; 0.8593 0.3612 0.8674; 0.8839 0.3563 0.6241; 0.8676 0.3539 0.3751; 0.8846 0.3522 0.1214; 0.9354 0.0894 0.8272; 0.8184 0.0914 0.5721; 0.9354 0.0879 0.3210; 0.8200 0.0861 0.0632; 0.6152 0.8854 0.8728; 0.6344 0.8930 0.6244; 0.6173 0.8931 0.3742; 0.6363 0.8910 0.1240; 0.6869 0.6461 0.8118; 0.5651 0.6621 0.5654; 0.6844 0.6598 0.3200; 0.5669 0.6584 0.0685; 0.6130 0.3917 0.8778; 0.6388 0.3996 0.6320; 0.6178 0.3944 0.3797; 0.6333 0.3947 0.1267; 0.6819 0.1576 0.8196; 0.5673 0.1637 0.5694; 0.6870 0.1608 0.3214; 0.5692 0.1569 0.0718; 0.3644 0.8530 0.8748; 0.3833 0.8530 0.6256; 0.3670 0.8530 0.3750; 0.3851 0.8539 0.1252; 0.4342 0.5883 0.8189; 0.3166 0.5895 0.5687; 0.4355 0.5878 0.3184; 0.3155 0.5890 0.0676; 0.3643 0.3543 0.8752; 0.3855 0.3557 0.6253; 0.3670 0.3557 0.3754; 0.3841 0.3529 0.1235; 0.4347 0.0896 0.8188; 0.3161 0.0875 0.5679; 0.4348 0.0876 0.3185; 0.3160 0.0876 0.0683; 0.1105 0.8990 0.8826; 0.1324 0.8942 0.6271; 0.1173 0.8950 0.3771; 0.1364 0.8912 0.1286; 0.1813 0.6613 0.8221; 0.0670 0.6598 0.5698; 0.1843 0.6611 0.3197; 0.0666 0.6568 0.0715; 0.1131 0.3914 0.8736; 0.1325 0.3940 0.6243; 0.1155 0.3945 0.3745; 0.1341 0.3858 0.1224; 0.1848 0.1633 0.8149; 0.0653 0.1589 0.5698; 0.1847 0.1594 0.3164; 0.0637 0.1453 0.0629"}}, "notes_on_the_results": {"doubts": ["In r²SCAN and HSE06 the tetragonal cell has distorted with the cell's own period, and only 50 to 63% of the Hf and Zr that could have eight bonds keep them. That can halve its permittivity. The other methods are in a less distorted form.", "In r²SCAN+rVV10 the tetragonal cell would deform if it were wholly free, so its permittivity is only that of a held cell. The other methods weren't tested for that.", "The methods disagree widely on the tetragonal phase's mean static permittivity: from 39.8 to 65.1."]}, "run_times": ["one phase's search with PET-MAD, and its r²SCAN+rVV10 relaxations in our DFT code, 3 runs (96 atoms): 216 to 412 s each on 4 vCPUs (AMD EPYC).", "one phase's search with PET-MAD, and its r²SCAN+rVV10 relaxations in our DFT code, 3 runs (96 atoms): 200 to 458 s each on 8 vCPUs (AMD EPYC).", "r²SCAN+rVV10 relaxations and responses to fields and strains, for 3 phases, in our DFT code (96 atoms): 4,696 s on 8 vCPUs (AMD EPYC).", "the phases relaxed again in r²SCAN, in our DFT code, with steps from PET-MAD (96 atoms): 296 s on 4 vCPUs (AMD EPYC).", "r²SCAN relaxations and responses to fields and strains, for 3 phases, in our DFT code (96 atoms): 2,558 s on 8 vCPUs (AMD EPYC).", "the phases relaxed again in PBEsol, in our DFT code, with steps from PET-MAD (96 atoms): 141 s on 4 vCPUs (AMD EPYC).", "PBEsol relaxations and responses to fields and strains, for 3 phases, in our DFT code (96 atoms): 2,337 s on 8 vCPUs (AMD EPYC).", "the phases relaxed again in LDA, in our DFT code, with steps from PET-MAD (96 atoms): 194 s on 4 vCPUs (AMD EPYC).", "LDA relaxations and responses to fields and strains, for 3 phases, in our DFT code (96 atoms): 1,593 s on 8 vCPUs (AMD EPYC).", "HSE06 relaxations and responses to fields and strains, for 3 phases, in our DFT code (96 atoms): 456 s on one H200."]}